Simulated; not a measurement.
{"formula": "KBiTe2", "space_group": "R-3m", "property": "lattice thermal conductivity", "of": {"temperature_K": 600}, "method": {"name": "the phonons' Boltzmann equation with three-phonon, four-phonon and isotope scattering, and wave-like tunnelling between branches, on forces from r²SCAN+rVV10", "program": "The DFT code, phono3py 4.13 and FourPhonon 1.3, with our own scripts for the force constants", "known_error": "In our tests near 300 K, some in PBEsol, crystals that were too anharmonic for this method or had imaginary modes came out at 0.3 to 4 times the measured value."}, "notes": ["The crystal is taken as perfectly ordered, and any mixing of its elements on one kind of site, as in a solid solution, would usually lower the conductivity, and greatly if their masses differ widely.", "Wavevectors q are in the reciprocal axes of the conventional cell.", "The vibrations are calculated without spin–orbit coupling, which can shift them with such heavy atoms.", "The remaining notes are on the crystal's structure and ground state.", "Without spin–orbit coupling, the gap in r²SCAN+rVV10 of a compound of Pb, Bi or Po can be far wider than the real one, as it is in PbTe and Bi₂Te₃.", "With spin–orbit coupling a gap in r²SCAN+rVV10 is usually too narrow, so it needn't be nearer the real one than the gap without."], "caution": "Some of these results are doubtful; see the notes after them.", "structure": {"cell": {"a": 4.53, "c": 24.556}, "sites": [["K", "3a", 0, 0, 0], ["Bi", "3b", 0, 0, 0.5], ["Te", "6c", 0, 0, 0.2385]], "relaxed_in": "r²SCAN+rVV10", "starting_structure": "a calculated one, made by putting other elements into a structure from the Materials Project or the Crystallography Open Database and relaxing it with the learned potential PET-OMat"}, "values": {"conductivity_W_per_m_K": null}, "ground_state": {"method": "r²SCAN+rVV10", "program": "dft", "energy_above_hull_meV_per_atom": 0, "magnetic_order": "none"}, "notes_on_the_results": {"notes": ["The conductivity isn't settled, since in displacements as large as thermal motion's at 600 K the cubic forces are 35.1% of the harmonic ones, and we trust force constants of the lattice at rest only up to 30%. Its phonons' widths are on average 7.3% of their frequencies. The fitted force constants give no imaginary phonon.", "The solution itself came to 0.85 W/(m K), as a mean over directions. That and the figures below may be far off, and count as no values. In our tests, crystals that were too anharmonic mostly came out at 0.4 to 0.9 times their measured conductivities, but CuI at 4 times. The force constants were fitted to the forces in 108 randomly displaced supercells, with Born charges found by perturbation theory with r²SCAN.", "By direction, the solution came to 0.92 W/(m K) in the plane of a and b, and 0.70 along c.", "The heat capacity is 1.13 MJ/(m³ K). In displacements as large as classical thermal motion's, the cubic forces are 35% of the harmonic ones. The strongest bonds set that figure, which says little of a loosely held atom. Over all the modes, most of which carry little heat, the phonons' widths are on average 7.3% of their frequencies, and would be 4.9% without four-phonon scattering. Four-phonon collisions make 20% of the scattering of those that carry the heat.", "Half of the heat is carried by phonons below 40 cm⁻¹, and nine tenths below 96, in a spectrum that reaches 160. Half is carried by free paths of over 5.0 nm, in modes that hold 5.4% of the heat capacity. Half is carried by phonons that are faster than 1.4 km/s, and half by those that live longer than 3.7 ps. These medians follow whichever modes still carry the heat, so more scattering can raise them.", "By frequency, in steps of 20 cm⁻¹ from zero, the shares of the heat are 20, 30, 19, 7, 16 and 5%, with 2% above 120. By branch, counted from the lowest at each wavevector, the first 6 carry 24, 23, 23, 4, 6 and 7%, and the other 6 together 14%.", "These are the 8 modes with the largest shares of the heat on this mesh of 3,969 wavevectors, each with its number of equivalent wavevectors, its frequency, speed and lifetime, and their joint share: branch 2 at q = (1/21, 0, 1/3), ×6, 10 cm⁻¹, 1.8 km/s, 81 ps, 2.8%; branch 1 at q = (0, 1/21, 1/3), ×6, 11 cm⁻¹, 1.8 km/s, 62 ps, 2.2%; branch 3 at q = (1/21, 0, 0), ×6, 13 cm⁻¹, 3.3 km/s, 15 ps, 1.8%; branch 2 at q = (1/21, 0, 0), ×6, 8 cm⁻¹, 2.1 km/s, 32 ps, 1.4%; branch 3 at q = (0, 0, 1/3), ×2, 12 cm⁻¹, 2.7 km/s, 34 ps, 1.1%; branch 1 at q = (1/21, 0, 1/3), ×6, 9 cm⁻¹, 1.4 km/s, 48 ps, 1.0%; branch 1 at q = (1/21, 1/21, 1/3), ×12, 13 cm⁻¹, 2.0 km/s, 13 ps, 0.9%; branch 2 at q = (1/21, 1/21, 1/3), ×12, 15 cm⁻¹, 2.2 km/s, 11 ps, 0.8%. The modes nearest Γ also stand for the longer waves that the mesh misses, so their shares, and those of the lowest frequencies, depend on the mesh. The four-phonon rates are sampled at random, so the lifetime and share of a mode that is scattered mostly that way can be far off.", "It would be 24% higher without four-phonon scattering, the same with one isotope of each element, and 1% lower by relaxation times, which treat every collision as resisting the flow. Tunnelling between modes gives 20% of it, or 0.17 W/(m K), which is left out of the shares of the heat above. Our own correction for the longest sound waves, which phono3py's mesh samples poorly, gives 4% of the conductivity. In grains of 100 nm, whose walls scatter every phonon, it is 0.77 W/(m K), or 91% as much. That includes 0.17 W/(m K) of tunnelling, which was calculated again with the walls' scattering added to the modes' widths. Of the heat in those grains, tunnelling aside, half is carried below 43 cm⁻¹ and nine tenths below 98, and the lowest three branches carry 66%. With tunnelling, the conductivity within such a grain is 0.85 W/(m K) along a, 0.85 along b and 0.61 along c. Tunnelling isn't calculated again for the mean values without four-phonon scattering and with one isotope of each element, but is held at 0.17 W/(m K).", "By the fitted force constants, the lowest optical mode at Γ is 62 cm⁻¹, moving the atoms mostly perpendicular to c, with 57% of its kinetic energy on Bi, 28% on Te and 15% on K; and the lowest mode of the waves that double the cell, at q = (0, 0, 3/2), is 25 cm⁻¹, moving the atoms mostly perpendicular to c, with 63% of its kinetic energy on Bi and 37% on Te. Under 40 cm⁻¹ the fit can be off by tens of cm⁻¹, and can hide a weak instability. A mode can be low because its atoms are heavy, so these shares needn't show which atom is held most loosely.", "At 600 K its phonons are strongly damped. Heat then also shifts their frequencies, which is left out, and can change the value by a third or more.", "A separate calculation of its harmonic spectrum, by frozen waves, found no imaginary mode at its own wavevectors."]}, "run_times": {"this_property": ["Drawing of randomly displaced supercells: 1 s on 4 vCPUs (AMD EPYC).", "r²SCAN+rVV10 single point, 62 runs: from 11 s (16 atoms, 2×2×2 k-mesh) to 49 s (32 atoms, 4 k-points) on 4 vCPUs (Intel Xeon), summing to 30 min.", "r²SCAN+rVV10 single point, 50 runs: from 7 s (20 atoms, 16 k-points) to 34 s (32 atoms, 20 k-points) on 16 vCPUs, summing to 13 min.", "r²SCAN DFPT permittivity and Born charges with their ground state (4 atoms, 108 k-points, 256-point k-mesh for the density and further k-points of its own for the field's response): 1.9 min on 4 vCPUs (Intel Xeon).", "phono3py and FourPhonon, phonon Boltzmann transport with three-phonon scattering and randomly sampled four-phonon processes, after a fit of force constants to given forces (4 atoms, 3,969 three-phonon q-points): 6.2 min on 16 vCPUs (AMD EPYC).", "Together these used 7.2 vCPU-hours."]}}